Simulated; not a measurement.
{"what": "The passage of one In atom through monolayer 1H-MoS₂ with two neighbouring empty S columns.", "series": ["Metals through monolayer 1H-MoS₂ with two neighbouring empty S columns (the metal changes)", "In through openings in monolayer 1H-MoS₂ (the opening changes)"], "method": "Plane-wave PAW DFT in our DFT code, with a smooth cutoff about 450 eV, Gaussian smearing of 0.01 eV, a dipole correction and a search for lower electronic states at each minimum and top. Structures, and every value that names no other method, are from r²SCAN+rVV10 on Γ alone, at its own lattice constant. The values of HSE06+rVV10, rev-vdW-DF2, RPBE are single points at those structures, and not their own minima or saddles. HSE06's rVV10 has our DFT code's own fitted damping. RPBE has no dispersion. Each value under energies includes the change that r²SCAN+rVV10 gave on a Γ-centred 3×3 k-mesh. The periodic cell is neutral, with one guest, and the sheet free-standing, with no substrate, metal film or field. Energies are static, with no zero-point or thermal terms, and with collinear spin and no spin–orbit coupling.", "search": "The learned potential PET-MAD-S 1.6 proposed the structures: it dropped the atom on up to ten spots of each face (or of one, where they're alike) and put it at 16 random places in the sheet, all within 3.0 Å of the defect's middle, and relaxed 12 ways through, of which 2 had their minima relaxed in DFT. The minima and tops given here were then relaxed in r²SCAN+rVV10, with every atom free and the cell fixed, the tops by a climbing elastic band. The atom was also dropped into the widest channel in r²SCAN+rVV10 itself. The path is the lowest over all those hops, which may be joined through copies by symmetry. Hops that looked far lower than the highest weren't climbed. No path was tried on which the atom stays behind in place of one of the sheet's, so a lower route may exist.", "lab_check": "The barriers are unchecked, as we found no measured one for a metal's passage through a known opening. Against related measurements, mostly on supported sheets or bulk crystals, r²SCAN+rVV10 missed two of our marks. Taking a top under the free atom's energy plus 0.3 eV as passable, it gave 4 of 5 reported outcomes (3 of them inferred with DFT's help), but not the only one that was blocked, Au at bilayer silica. For K on graphene it gave a binding 46% (0.46 eV) stronger, and a height just over 7% lower, than those on graphite, against marks of 25% and 7%. It met our marks on 6 bond lengths in graphene's holes (1.2% off on average; 4 are EXAFS fits of N-doped carbon powders) and on adatoms' sites and magnetism (5 of 6 right, but not Co's site).", "known_errors": "The search can miss a lower path or minimum. A second one, with other random starts and twice the effort, moved 5 of 58 random cases' barriers by over 0.1 eV: one down by 0.4 eV (53%), and four up by 8 to 14%. Another learned potential led DFT to a barrier over 0.1 eV lower in 2 of 27 (by 4 to 5%), and to such a deeper minimum in 1 of 28 (by 7% of its binding). Cells about twice as large moved 10 barriers by 0.05 eV on average (1.5% of their mean, but 45% of the smallest), and their binding energies by up to 7%, though the cases that depend most on the k-mesh weren't among them. In 4 cases VASP, on the same structures, differed by up to 0.02 eV in the barrier (at most 8%) and up to 0.13 eV in the binding energy (29% of that one).", "definitions": "A minimum counts if the guest has pulled none of the sheet's atoms from its place and lies within 3.8 Å of the defect's axis, or else only where no other was found. A landing is the lowest such one that an atom dropped from that side relaxed into, which can lie within the sheet, or at which the proposed paths stopped at over 2.1 Å from the middle on that side, if the way from there has the same top. A barrier is the path's top over that landing, so it leaves out the energy to get away again afterwards. The binding energy is the free atom's and the empty sheet's, less that of the deepest minimum that counts, which needn't lie on the path. A height is over the sheet's middle plane, as that lies about the atom. The solid metal is tetragonal In.", "empty_sheet": {"cell": "Mo27S50", "unstrained_lattice_constant_A": 3.172, "faces_are_alike": true, "widest_straight_channel_radius_to_the_nuclei_A": 1.66, "cell_moment_muB": {"r²SCAN+rVV10": 0.0, "HSE06+rVV10": 0.0, "rev-vdW-DF2": 0.0, "RPBE": 0.0}, "highest_filled_and_lowest_empty_level_from_the_upper_vacuum_eV": {"r²SCAN+rVV10": [-6.01, -5.29], "HSE06+rVV10": [-6.29, -5.13]}, "about": "This is the lowest form that was found from starts near the plain cut. One whose atoms have hopped to other sites could be lower.", "largest_move_as_the_opening_relaxed_A": 0.32}, "free_atom_moment_muB": {"r²SCAN+rVV10": 1.0, "HSE06+rVV10": 1.0, "rev-vdW-DF2": 1.0, "RPBE": 1.0}, "energies": {"barrier_from_above_eV": {"r²SCAN+rVV10": 2.8, "HSE06+rVV10": 2.37, "rev-vdW-DF2": 3.11, "RPBE": 3.46}, "binding_energy_eV": {"r²SCAN+rVV10": 2.86, "HSE06+rVV10": 3.14, "rev-vdW-DF2": 2.68, "RPBE": 2.06}, "top_over_the_free_atom_eV": {"r²SCAN+rVV10": -0.06, "HSE06+rVV10": -0.77, "rev-vdW-DF2": 0.42, "RPBE": 1.4}, "deepest_minimum_over_the_solid_metal_eV": {"r²SCAN+rVV10": -0.22}, "top_over_the_solid_metal_eV": {"r²SCAN+rVV10": 2.59}, "deepest_minimum_over_an_adatom_on_the_perfect_sheet_eV": {"r²SCAN+rVV10": -1.46, "HSE06+rVV10": -1.65, "rev-vdW-DF2": -1.41, "RPBE": -1.39}, "top_over_an_adatom_on_the_perfect_sheet_eV": {"r²SCAN+rVV10": 1.34, "HSE06+rVV10": 0.72, "rev-vdW-DF2": 1.7, "RPBE": 2.07}}, "agreement": {"barrier_from_above": "The 4 functionals span 1.09 eV (39% of r²SCAN+rVV10's value), and agree on the sign.", "binding_energy": "The 4 functionals span 1.08 eV (38% of r²SCAN+rVV10's value), and agree on the sign.", "top_over_the_free_atom": "The 4 functionals span 2.17 eV, and differ in sign."}, "rates": {"about": "log₁₀ of the passages a second of an atom at the upper landing, by Arrhenius's law with an assumed, and not calculated, attempt frequency of 10¹³ per second. It leaves out getting away on the far side, and the atom's leaving by easier ways.", "at_100_C": {"r²SCAN+rVV10": -24.8, "HSE06+rVV10": -19.0, "rev-vdW-DF2": -29.0, "RPBE": -33.7, "spread_in_decades": 14.7}, "at_400_C": {"r²SCAN+rVV10": -8.0, "HSE06+rVV10": -4.7, "rev-vdW-DF2": -10.3, "RPBE": -12.9, "spread_in_decades": 8.2}}, "landing_from_above": {"height_A": 2.98, "nearest_neighbours_A": {"S": [3.15, 3.2, 3.24], "Mo": [3.31, 3.39]}, "guest_hirshfeld_moment_muB": 0.01, "guest_bader_charge_e": 0.56, "largest_move_of_a_sheet_atom_A": 0.12, "cell_moment_muB": {"r²SCAN+rVV10": 1.0, "HSE06+rVV10": 1.0, "rev-vdW-DF2": 1.0, "RPBE": 1.0}, "highest_filled_and_lowest_empty_level_from_the_upper_vacuum_eV": {"r²SCAN+rVV10": [-5.49, -4.89], "HSE06+rVV10": [-5.86, -4.68]}}, "top_of_the_path": {"height_A": -0.0, "nearest_neighbours_A": {"Mo": [2.43, 2.57, 2.69]}, "guest_hirshfeld_moment_muB": 0.07, "guest_bader_charge_e": 0.56, "sheet_bonds_opened": ["Mo–S from 2.53 to 4.88 Å", "Mo–S from 2.53 to 4.88 Å"], "sheet_bonds_made": ["Mo–S from 3.59 to 2.38 Å", "Mo–S from 3.59 to 2.38 Å"], "largest_move_of_a_sheet_atom_A": 1.75, "cell_moment_muB": {"r²SCAN+rVV10": 1.0, "HSE06+rVV10": 1.0, "rev-vdW-DF2": 1.0, "RPBE": 1.0}, "highest_filled_and_lowest_empty_level_from_the_upper_vacuum_eV": {"r²SCAN+rVV10": [-5.6, -5.27], "HSE06+rVV10": [-5.9, -5.16]}, "energy_of_bending_the_sheet_alone_eV": 2.46}, "path": {"about": "From above to below, in r²SCAN+rVV10, without the finer mesh. Energies count from the landing from above, and the images' include the smearing's entropy.", "steps": [{"minimum_eV": 0.0, "height_A": 2.98, "nearest_neighbours_A": {"S": [3.15, 3.2, 3.24], "Mo": [3.31, 3.39]}}, {"hop": "not climbed, as it looked far lower than the highest"}, {"minimum_eV": 0.29, "height_A": 3.68, "nearest_neighbours_A": {"S": [2.88, 2.88, 2.88]}}, {"hop": "not climbed, as it looked far lower than the highest"}, {"minimum_eV": 0.56, "height_A": 2.95, "nearest_neighbours_A": {"S": [2.86, 2.96], "Mo": [3.24]}}, {"hop": "climbed", "top_eV": 2.8, "images_height_A": [2.95, 2.27, 1.6, 0.83, -0.0, -0.83, -1.61, -2.31, -2.95], "images_eV": [0.56, 0.86, 1.33, 2.12, 2.8, 2.11, 1.33, 0.81, 0.56], "images_cell_moment_muB": [1.0, 1.0, 1.0, 1.0, 1.0, 1.0, 1.0, 1.0, 1.0]}, {"minimum_eV": 0.56, "height_A": -2.95, "nearest_neighbours_A": {"S": [2.86, 2.96], "Mo": [3.24]}}, {"hop": "not climbed, as it looked far lower than the highest"}, {"minimum_eV": 0.29, "height_A": -3.68, "nearest_neighbours_A": {"S": [2.88, 2.88, 2.88]}}, {"hop": "not climbed, as it looked far lower than the highest"}, {"minimum_eV": 0.0, "height_A": -2.98, "nearest_neighbours_A": {"S": [3.15, 3.2, 3.24], "Mo": [3.31, 3.39]}}], "crosses_this_far_from_the_axis_A": 2.9, "higher_paths_tops_eV": [2.95]}, "structures": {"about": "Cartesian positions in Å, from r²SCAN+rVV10, of the guest and of 24 of the sheet's atoms about its way.", "cell": [[14.276, 8.242, 0.0], [-14.276, 8.242, 0.0], [0.0, 0.0, 17.0]], "empty": ["Mo 3.91 -3.18 0.00", "Mo 2.15 -0.56 0.00", "S 3.81 -1.35 1.55", "S 3.81 -1.35 -1.55", "Mo 5.48 -0.45 0.00", "Mo -0.66 -0.38 0.00", "Mo -2.22 2.19 0.00", "S -2.34 4.01 1.55", "S -2.34 4.01 -1.55", "Mo 0.59 2.14 0.00", "S 2.14 1.23 1.56", "S 2.14 1.23 -1.56", "Mo -0.80 4.97 0.00", "S 0.73 3.98 1.55", "S 0.73 3.98 -1.55", "Mo 3.86 2.23 0.00", "S 5.49 1.37 1.55", "S 5.49 1.37 -1.55", "Mo 2.35 4.97 0.00", "S 3.93 4.07 1.54", "S 3.93 4.07 -1.55", "Mo 0.79 -3.02 0.00", "S -2.11 -1.22 1.58", "S -2.11 -1.22 -1.58"], "landing_from_above": ["In -0.69 1.60 2.97", "Mo 3.91 -3.17 0.00", "Mo 2.16 -0.53 0.00", "S 3.81 -1.34 1.54", "S 3.81 -1.34 -1.54", "Mo 5.48 -0.45 0.00", "Mo -0.69 -0.50 -0.02", "Mo -2.18 2.18 -0.01", "S -2.32 4.01 1.54", "S -2.33 4.01 -1.54", "Mo 0.61 2.18 -0.01", "S 2.16 1.26 1.56", "S 2.17 1.25 -1.56", "Mo -0.79 4.99 0.00", "S 0.75 4.01 1.55", "S 0.75 4.01 -1.55", "Mo 3.88 2.25 0.01", "S 5.49 1.37 1.55", "S 5.49 1.37 -1.54", "Mo 2.36 4.99 0.00", "S 3.94 4.08 1.55", "S 3.94 4.08 -1.54", "Mo 0.76 -3.00 -0.01", "S -2.15 -1.27 1.58", "S -2.17 -1.28 -1.59"], "top_of_the_path": ["In 2.37 1.72 0.00", "Mo 3.92 -3.16 0.00", "Mo 1.96 -0.94 0.00", "S 3.76 -1.28 1.55", "S 3.75 -1.29 -1.55", "Mo 5.49 -0.35 0.00", "Mo -0.57 -0.85 0.00", "Mo -2.41 2.51 0.00", "S -2.39 4.23 1.61", "S -2.39 4.23 -1.61", "Mo -0.15 2.18 0.00", "S 0.58 0.44 1.63", "S 0.58 0.44 -1.63", "Mo -0.80 5.05 0.00", "S 0.71 3.89 1.52", "S 0.71 3.89 -1.52", "Mo 4.61 2.66 -0.01", "S 5.77 1.41 1.62", "S 5.77 1.40 -1.62", "Mo 2.47 4.94 0.00", "S 4.12 4.30 1.62", "S 4.12 4.31 -1.63", "Mo 0.82 -3.25 0.00", "S -2.25 -1.37 1.59", "S -2.25 -1.37 -1.59"]}, "run_times": ["relaxation with r²SCAN+rVV10 in our DFT code (3 atoms): 6 s on 8 vCPUs (AMD EPYC).", "starting structures, relaxed by the learned potential PET-MAD-S 1.6 (77 atoms): 58 s on 4 vCPUs (AMD EPYC).", "r²SCAN+rVV10 relaxations in our DFT code, with searches for lower electronic states, 26 runs (77 to 78 atoms): 103 to 491 s each on 16 vCPUs (AMD EPYC).", "a search for resting places and paths, by the learned potential PET-MAD-S 1.6 (78 atoms): 2,316 s on 8 vCPUs (AMD EPYC).", "r²SCAN+rVV10 climbing elastic band in our DFT code, with a search for lower electronic states at its top, 2 runs (78 atoms): 1,258 to 1,450 s each on 16 vCPUs (AMD EPYC).", "single points in our DFT code, with searches for lower electronic states, by r²SCAN+rVV10, rev-vdW-DF2, RPBE, 4 runs (1 to 78 atoms): 237 to 578 s each on 16 vCPUs (AMD EPYC).", "HSE06+rVV10 single point in our DFT code, started from r²SCAN+rVV10's, with searches for lower electronic states, 3 runs (77 to 78 atoms): 30 to 68 s each on one H200.", "single points in our DFT code, with searches for lower electronic states, by r²SCAN+rVV10 (77 atoms): 202 s on 16 vCPUs (AMD EPYC).", "HSE06+rVV10 single point in our DFT code, started from r²SCAN+rVV10's, with searches for lower electronic states (1 atoms): 30 s on one H100.", "r²SCAN+rVV10 relaxation of the solid metal in our DFT code (1 atoms): 17 s on 8 vCPUs (AMD EPYC)."]}